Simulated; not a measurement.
{"formula": "Mn2Ni5Al", "space_group": "Fmmm", "property": "altermagnetism and spin splitting", "method": {"name": "r²SCAN", "program": "dft", "known_error": "Its classing of a given order agreed with a second analysis for all 137 antiferromagnets in our tests, so it is as sure as the calculated order and structure."}, "notes": ["The remaining notes are on the crystal's structure and ground state.", "r²SCAN can give a metal moments that are too large, or that the real one lacks, and can choose the wrong order."], "caution": "The crystal's structure or ground state is in some doubt; see the notes after the results.", "structure": {"cell": {"a": 5.151, "b": 6.819, "c": 10.448}, "sites": [["Mn", "8i", 0, 0, 0.243], ["Ni", "4a", 0, 0, 0], ["Ni", "16j", 0.25, 0.25, 0.1229], ["Al", "4b", 0, 0, 0.5]], "relaxed_in": "r²SCAN", "starting_structure": "a calculated one from the Alexandria database"}, "values": {"is_altermagnet": false, "largest_spin_moment_within_a_sphere_μB": 3.55}, "ground_state": {"method": "r²SCAN", "program": "dft", "energy_above_hull_meV_per_atom": 50, "magnetic_order": "antiferromagnetic"}, "notes_on_the_results": {"notes": ["In the calculated order, spins are parallel out to 2.54 Å, and opposed in all of the Mn–Mn pairs at 2.58 Å and in none at 3.41 Å. The real crystal's pattern can be another.", "It isn't an altermagnet, since a translation takes one spin's atoms to the other's, which makes the two spins' bands the same at every k-point. None of the orders that were searched is one.", "The remaining notes are on the crystal's structure and ground state.", "The crystal's relaxation began in space group I4/mmm with 8 atoms in the primitive cell, and didn't keep that symmetry.", "Against the structure on which the magnetic orders were first compared, the lowest one's relaxation strains the crystal by up to 16.0%."]}}